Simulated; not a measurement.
{"formula": "AgGa2Te3I", "space_group": "Cm", "property": "spin–orbit splittings at the band edges", "method": {"name": "r²SCAN with spin–orbit coupling", "program": "dft", "known_error": "In our tests on 11 semiconductors with no atom heavier than tellurium, r²SCAN's split-off energies were typically 5% under the measured ones (in Carrier and Wei, arXiv:cond-mat/0403409), while its gaps are usually too narrow, and its spin splittings have had only one test against measurement (Sakano et al., arXiv:1205.3005)."}, "notes": ["The bands, and so the gap, were made self-consistent with spin–orbit coupling, with no atom moved.", "Coordinates of k are in the reciprocal axes of the conventional cell.", "The remaining notes are on the crystal's structure and ground state.", "r²SCAN+rVV10 puts Cu's and Ag's filled d levels too high, so such a compound's gap is typically 0.6 to 1.1 eV too narrow, and can close."], "values": {"r²SCAN_gap_without_the_coupling_eV": 0.85, "r²SCAN_gap_with_the_coupling_eV": 0.78, "valence_top_at": "near k = (0.02, 0.01, 0)", "conduction_bottom_at": "near k = (0.95, 0.01, 0)", "valence_spin_splitting_meV": 9, "valence_spin_splitting_coefficient_α_eV_Å": 0.57, "conduction_spin_splitting_meV": 23, "conduction_spin_splitting_coefficient_α_eV_Å": 0.74}, "structure": {"cell": {"a": 14.104, "b": 4.201, "c": 7.784, "beta": 99.7}, "sites": [["Ag", "2a", 0, 0, 0], ["Ga", "2a", 0.2479, 0, 0.7051], ["Ga", "2a", 0.4933, 0, 0.4778], ["Te", "2a", 0.4346, 0, 0.7784], ["Te", "2a", 0.6841, 0, 0.5078], ["Te", "2a", 0.9245, 0, 0.2972], ["I", "2a", 0.2026, 0, 0.0139]], "relaxed_in": "r²SCAN+rVV10", "starting_structure": "a calculated one, made by putting other elements into a structure from the Materials Project or the Crystallography Open Database and relaxing it with the learned potential PET-OMat"}, "ground_state": {"method": "r²SCAN+rVV10", "program": "dft", "energy_above_hull_meV_per_atom": 22, "magnetic_order": "none"}, "notes_on_the_results": {"notes": ["Without the coupling, neither edge is a threefold level that lies clear of the other bands, so no split-off energy is given.", "Spins at the valence edge: the band's two branches lie 9.0 meV apart. The edge lies 0.010 Å⁻¹ from Γ, where time reversal makes them meet, and 2.7 meV higher than the band there. Near Γ they part by 2αk, with a linear coefficient α of 0.57 eV Å along [0 1 0], 0.20 roughly along [1 0 3], and next to nothing at right angles to both. The edge's offset is partly in a direction with less splitting, and parts the levels only as 0.008 Å⁻¹ would at the largest α. The spins keep mostly to one axis, roughly along [1 0 −3]. Their component along it makes up 91% of their squared length, with each direction of k weighted by its splitting squared. Rashba's pattern makes up 64% of the spins' squared length, with the same weights.", "Spins at the conduction edge: the band's two branches lie 23 meV apart. The edge lies 0.028 Å⁻¹ from the zone-boundary point k = (1, 0, 0), where time reversal makes them meet, and 6.2 meV lower than the band there. Near that point they part by 2αk, with a linear coefficient α of 0.74 eV Å along [0 1 0], 0.12 roughly along [1 0 2], and next to nothing at right angles to both. The edge's offset is partly in a direction with less splitting, and parts the levels only as 0.016 Å⁻¹ would at the largest α. The spins keep mostly to one axis, along [2 0 −3]. Their component along it makes up 97% of their squared length, with each direction of k weighted by its splitting squared. Rashba's pattern makes up 49% of the spins' squared length, with the same weights."]}, "run_times": {"this_property": ["r²SCAN single point, 2 runs (7 atoms): 23 s (48 k-points) and 49 s (200 k-points) on 4 vCPUs (Intel Xeon).", "r²SCAN single point with band energies (7 atoms, 108 k-points, bands at 168 k-points): 28 s on 16 vCPUs (Intel Xeon).", "r²SCAN single point with band energies (7 atoms, 108 k-points, bands at 10 k-points): 37 s on 4 vCPUs (Intel Xeon).", "r²SCAN+SOC single point with band energies (7 atoms, 80 k-points, with a search for the band edges over many further k-points): 67 s on 16 vCPUs (Intel Xeon).", "Together these used 33 vCPU-minutes."]}}